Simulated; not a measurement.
{"material": "Nb in Au", "family": "solutes and stacking faults in silver and gold", "design": {"metal": "Au", "solute": "Nb"}, "subject": "A solute's effect on the intrinsic stacking fault of an fcc metal", "method": "The DFT code: r²SCAN with PAW at 420 eV and Gaussian smearing of 0.2 eV, extrapolated to none. Periodic stacks of six close-packed layers of four atoms, with and without an intrinsic fault, have their atoms relaxed in a fixed cell, on a mesh of 15×15×5 k-points, or 17×17×6 in Cu. A solute's volume comes from the stress in a cube of 108 atoms, which the learned potential PET-OMat relaxes first. It has 6×6×6 k-points, or 3×3×3 where a solute off centre leaves too little symmetry, which moved three solutes' volumes by 0.3 to 0.8 Å³. Solutes from Ti to Co, Nb to Ru and Ta to Os are given a starting spin. If PET-OMat finds that a rattle lowers any stack with the solute, all four start from its rattled minima. Those stacks, and the ones with spin in Ag or Au, have 11×11×4 k-points, or 13×13×5 in Cu.", "check_against_measurements": {"summary": "Six pure metals' faults were compared with the medians of electron microscopy's values (among them Cockayne 1971, Stobbs 1971, Jenkins 1972, Carter 1977, Mills 1989 and Balk 2001), and the ratio between two of them was about 30% off. Five solutes' slopes were 1.6 mJ/m² off for each at.%, against 2.7 for predicting no change: Sn in Ag (Ruff 1967), and in Cu, where ours were all steeper, Al (Carter 1977 and others), Mn (Phil. Mag. A 56, 161, 1987), Zn (Howie 1961) and Ge (J. Phys. Soc. Japan 18 Suppl. II, 118, 1963), the last two being single alloys of 8 to 10 at.% that we set against other studies' pure Cu. A sixth, Mg in Al (Kritzinger 1967), whose measured change is within its own error, was missed by 36. Those slopes took the pure metal as the zero. After tests in thicker stacks the third layer replaced it, and the same five are then 0.95 mJ/m² off, which is no fresh test. Differences between solutes were tested only within Cu, while nothing checks a solute in Au or the added volume.", "properties": {"slope of the stacking-fault energy": {"bar": "missed, with an error of 1.6 mJ/m² on five solutes in Cu and Ag, which is just at the bar and beats the 2.7 of predicting no change, though counting an imprecise measurement in Al would make both about 15, and the slope's zero has since been changed", "least_change_taken_as_resolved": "2.4 mJ/m² per at.%"}}}, "limits": "All is at 0 K. The solute takes the place of a metal atom and lies at random, so it doesn't gather at the fault, and whether it would dissolve or precipitate isn't tested. Each solute has six images of itself two bond lengths away in its layer, with their spins parallel. The third layer is the slope's zero, which leaves out whatever the solute does from afar, as by swelling the lattice. For six solutes in Cu, five of them picked since their third layer lay far from the pure metal's value, stacks of twelve layers gave slopes within 1.0 mJ/m² of these with their own farthest layer as the zero, and within 2.6 with the pure metal as the zero. All four slopes that were checked in Cu were 0.4 to 1.2 mJ/m² too negative, so the sign of a slope smaller than that is unsure. A solute with spin starts from one state in each cell, and no lower one is sought. In the DFT code, another start lowered the unrelaxed stack with the solute beside the fault by 0.04 to 0.06 eV for Ti in Ag, by 0.02 for V in Au, and by under 0.01 for six other pairs. There 0.01 eV is 0.4 mJ/m² in the slope, so the sign of Ti's in Ag is unsure.", "values": [{"property": "volume that one dissolved atom adds", "value": 0.65, "unit": "Å³"}, {"property": "stacking-fault energy of the pure metal", "value": 32.428, "unit": "mJ/m²"}, {"property": "slope of the stacking-fault energy", "value": 0.891, "unit": "mJ/m² per at.%"}], "report": "Au is fcc here, with a = 4.124 Å and a bulk modulus of 153 GPa.\nIn the grain, Nb (in place of one Au, 12 neighbours at 2.88 Å and the next at 4.17) changes the volume by +0.65 Å³, or +4% of one Au atom's. The learned potential PET-OMat relaxed that cell, and r²SCAN's forces on it were too small to ask for a further step.\nAt 0 K, the intrinsic stacking fault of pure Au costs 32.4 mJ/m². With Nb as a quarter of the first, second or third layer from the fault, it costs 31.6, 34.1 or 27.3. In so thin a stack the solute's images can shift all three alike, so the third is taken as the zero. A random solution has the first two's differences from it on both sides of the fault, so each at.% changes the fault's energy by +0.89 mJ/m².\nNb started with a spin, and keeps 1.3 µB with no fault, and 1.2, 1.2 and 1.2 µB with one.", "cells": [{"cell": "clean grain", "dft_version": "0.2.0", "k_mesh": [6, 6, 6], "energy_eV": -1421658.4147126144, "stress_GPa": [[-0.0061, 0.0, 0.0], [0.0, -0.0061, 0.0], [0.0, 0.0, -0.0061]], "total_site_moment_bohr_magnetons": 0.0, "start_made_by": "the ideal lattice", "start_angstrom": {"symbols": ["Au", "Au", "Au", "Au", "Au", "Au", "Au", "Au", "Au", "Au", "Au", "Au", "Au", "Au", "Au", "Au", "Au", "Au", "Au", "Au", "Au", "Au", "Au", "Au", "Au", "Au", "Au", "Au", "Au", "Au", "Au", "Au", "Au", "Au", "Au", "Au", "Au", "Au", "Au", "Au", "Au", "Au", "Au", "Au", "Au", "Au", "Au", "Au", "Au", "Au", "Au", "Au", "Au", "Au", "Au", "Au", "Au", "Au", "Au", "Au", "Au", "Au", "Au", "Au", "Au", "Au", "Au", "Au", "Au", "Au", "Au", "Au", "Au", "Au", "Au", "Au", "Au", "Au", "Au", "Au", "Au", "Au", "Au", "Au", "Au", "Au", "Au", "Au", "Au", "Au", "Au", "Au", "Au", "Au", "Au", "Au", "Au", "Au", "Au", "Au", "Au", "Au", "Au", "Au", "Au", "Au", "Au", "Au"], "cell": [[12.3729, 0.0, 0.0], [0.0, 12.3729, 0.0], [0.0, 0.0, 12.3729]], "positions": [[0.0, 0.0, 0.0], [0.0, 2.06215, 2.06215], [2.06215, 0.0, 2.06215], [2.06215, 2.06215, 0.0], [0.0, 0.0, 4.1243], [0.0, 2.06215, 6.18645], [2.06215, 0.0, 6.18645], [2.06215, 2.06215, 4.1243], [0.0, 0.0, 8.2486], [0.0, 2.06215, 10.31075], [2.06215, 0.0, 10.31075], [2.06215, 2.06215, 8.2486], [0.0, 4.1243, 0.0], [0.0, 6.18645, 2.06215], [2.06215, 4.1243, 2.06215], [2.06215, 6.18645, 0.0], [0.0, 4.1243, 4.1243], [0.0, 6.18645, 6.18645], [2.06215, 4.1243, 6.18645], [2.06215, 6.18645, 4.1243], [0.0, 4.1243, 8.2486], [0.0, 6.18645, 10.31075], [2.06215, 4.1243, 10.31075], [2.06215, 6.18645, 8.2486], [0.0, 8.2486, 0.0], [0.0, 10.31075, 2.06215], [2.06215, 8.2486, 2.06215], [2.06215, 10.31075, 0.0], [0.0, 8.2486, 4.1243], [0.0, 10.31075, 6.18645], [2.06215, 8.2486, 6.18645], [2.06215, 10.31075, 4.1243], [0.0, 8.2486, 8.2486], [0.0, 10.31075, 10.31075], [2.06215, 8.2486, 10.31075], [2.06215, 10.31075, 8.2486], [4.1243, 0.0, 0.0], [4.1243, 2.06215, 2.06215], [6.18645, 0.0, 2.06215], [6.18645, 2.06215, 0.0], [4.1243, 0.0, 4.1243], [4.1243, 2.06215, 6.18645], [6.18645, 0.0, 6.18645], [6.18645, 2.06215, 4.1243], [4.1243, 0.0, 8.2486], [4.1243, 2.06215, 10.31075], [6.18645, 0.0, 10.31075], [6.18645, 2.06215, 8.2486], [4.1243, 4.1243, 0.0], [4.1243, 6.18645, 2.06215], [6.18645, 4.1243, 2.06215], [6.18645, 6.18645, 0.0], [4.1243, 4.1243, 4.1243], [4.1243, 6.18645, 6.18645], [6.18645, 4.1243, 6.18645], [6.18645, 6.18645, 4.1243], [4.1243, 4.1243, 8.2486], [4.1243, 6.18645, 10.31075], [6.18645, 4.1243, 10.31075], [6.18645, 6.18645, 8.2486], [4.1243, 8.2486, 0.0], [4.1243, 10.31075, 2.06215], [6.18645, 8.2486, 2.06215], [6.18645, 10.31075, 0.0], [4.1243, 8.2486, 4.1243], [4.1243, 10.31075, 6.18645], [6.18645, 8.2486, 6.18645], [6.18645, 10.31075, 4.1243], [4.1243, 8.2486, 8.2486], [4.1243, 10.31075, 10.31075], [6.18645, 8.2486, 10.31075], [6.18645, 10.31075, 8.2486], [8.2486, 0.0, 0.0], [8.2486, 2.06215, 2.06215], [10.31075, 0.0, 2.06215], [10.31075, 2.06215, 0.0], [8.2486, 0.0, 4.1243], [8.2486, 2.06215, 6.18645], [10.31075, 0.0, 6.18645], [10.31075, 2.06215, 4.1243], [8.2486, 0.0, 8.2486], [8.2486, 2.06215, 10.31075], [10.31075, 0.0, 10.31075], [10.31075, 2.06215, 8.2486], [8.2486, 4.1243, 0.0], [8.2486, 6.18645, 2.06215], [10.31075, 4.1243, 2.06215], [10.31075, 6.18645, 0.0], [8.2486, 4.1243, 4.1243], [8.2486, 6.18645, 6.18645], [10.31075, 4.1243, 6.18645], [10.31075, 6.18645, 4.1243], [8.2486, 4.1243, 8.2486], [8.2486, 6.18645, 10.31075], [10.31075, 4.1243, 10.31075], [10.31075, 6.18645, 8.2486], [8.2486, 8.2486, 0.0], [8.2486, 10.31075, 2.06215], [10.31075, 8.2486, 2.06215], [10.31075, 10.31075, 0.0], [8.2486, 8.2486, 4.1243], [8.2486, 10.31075, 6.18645], [10.31075, 8.2486, 6.18645], [10.31075, 10.31075, 4.1243], [8.2486, 8.2486, 8.2486], [8.2486, 10.31075, 10.31075], [10.31075, 8.2486, 10.31075], [10.31075, 10.31075, 8.2486]]}, "relaxed_by_dft_angstrom": {"symbols": ["Au", "Au", "Au", "Au", "Au", "Au", "Au", "Au", "Au", "Au", "Au", "Au", "Au", "Au", "Au", "Au", "Au", "Au", "Au", "Au", "Au", "Au", "Au", "Au", "Au", "Au", "Au", "Au", "Au", "Au", "Au", "Au", "Au", "Au", "Au", "Au", "Au", "Au", "Au", "Au", "Au", "Au", "Au", "Au", "Au", "Au", "Au", "Au", "Au", "Au", "Au", "Au", "Au", "Au", "Au", "Au", "Au", "Au", "Au", "Au", "Au", "Au", "Au", "Au", "Au", "Au", "Au", "Au", "Au", "Au", "Au", "Au", "Au", "Au", "Au", "Au", "Au", "Au", "Au", "Au", "Au", "Au", "Au", "Au", "Au", "Au", "Au", "Au", "Au", "Au", "Au", "Au", "Au", "Au", "Au", "Au", "Au", "Au", "Au", "Au", "Au", "Au", "Au", "Au", "Au", "Au", "Au", "Au"], "cell": [[12.3729, 0.0, 0.0], [0.0, 12.3729, 0.0], [0.0, 0.0, 12.3729]], "positions": [[0.0, 0.0, 0.0], [0.0, 2.06215, 2.06215], [2.06215, 0.0, 2.06215], [2.06215, 2.06215, 0.0], [0.0, 0.0, 4.1243], [0.0, 2.06215, 6.18645], [2.06215, 0.0, 6.18645], [2.06215, 2.06215, 4.1243], [0.0, 0.0, 8.2486], [0.0, 2.06215, 10.31075], [2.06215, 0.0, 10.31075], [2.06215, 2.06215, 8.2486], [0.0, 4.1243, 0.0], [0.0, 6.18645, 2.06215], [2.06215, 4.1243, 2.06215], [2.06215, 6.18645, 0.0], [0.0, 4.1243, 4.1243], [0.0, 6.18645, 6.18645], [2.06215, 4.1243, 6.18645], [2.06215, 6.18645, 4.1243], [0.0, 4.1243, 8.2486], [0.0, 6.18645, 10.31075], [2.06215, 4.1243, 10.31075], [2.06215, 6.18645, 8.2486], [0.0, 8.2486, 0.0], [0.0, 10.31075, 2.06215], [2.06215, 8.2486, 2.06215], [2.06215, 10.31075, 0.0], [0.0, 8.2486, 4.1243], [0.0, 10.31075, 6.18645], [2.06215, 8.2486, 6.18645], [2.06215, 10.31075, 4.1243], [0.0, 8.2486, 8.2486], [0.0, 10.31075, 10.31075], [2.06215, 8.2486, 10.31075], [2.06215, 10.31075, 8.2486], [4.1243, 0.0, 0.0], [4.1243, 2.06215, 2.06215], [6.18645, 0.0, 2.06215], [6.18645, 2.06215, 0.0], [4.1243, 0.0, 4.1243], [4.1243, 2.06215, 6.18645], [6.18645, 0.0, 6.18645], [6.18645, 2.06215, 4.1243], [4.1243, 0.0, 8.2486], [4.1243, 2.06215, 10.31075], [6.18645, 0.0, 10.31075], [6.18645, 2.06215, 8.2486], [4.1243, 4.1243, 0.0], [4.1243, 6.18645, 2.06215], [6.18645, 4.1243, 2.06215], [6.18645, 6.18645, 0.0], [4.1243, 4.1243, 4.1243], [4.1243, 6.18645, 6.18645], [6.18645, 4.1243, 6.18645], [6.18645, 6.18645, 4.1243], [4.1243, 4.1243, 8.2486], [4.1243, 6.18645, 10.31075], [6.18645, 4.1243, 10.31075], [6.18645, 6.18645, 8.2486], [4.1243, 8.2486, 0.0], [4.1243, 10.31075, 2.06215], [6.18645, 8.2486, 2.06215], [6.18645, 10.31075, 0.0], [4.1243, 8.2486, 4.1243], [4.1243, 10.31075, 6.18645], [6.18645, 8.2486, 6.18645], [6.18645, 10.31075, 4.1243], [4.1243, 8.2486, 8.2486], [4.1243, 10.31075, 10.31075], [6.18645, 8.2486, 10.31075], [6.18645, 10.31075, 8.2486], [8.2486, 0.0, 0.0], [8.2486, 2.06215, 2.06215], [10.31075, 0.0, 2.06215], [10.31075, 2.06215, 0.0], [8.2486, 0.0, 4.1243], [8.2486, 2.06215, 6.18645], [10.31075, 0.0, 6.18645], [10.31075, 2.06215, 4.1243], [8.2486, 0.0, 8.2486], [8.2486, 2.06215, 10.31075], [10.31075, 0.0, 10.31075], [10.31075, 2.06215, 8.2486], [8.2486, 4.1243, 0.0], [8.2486, 6.18645, 2.06215], [10.31075, 4.1243, 2.06215], [10.31075, 6.18645, 0.0], [8.2486, 4.1243, 4.1243], [8.2486, 6.18645, 6.18645], [10.31075, 4.1243, 6.18645], [10.31075, 6.18645, 4.1243], [8.2486, 4.1243, 8.2486], [8.2486, 6.18645, 10.31075], [10.31075, 4.1243, 10.31075], [10.31075, 6.18645, 8.2486], [8.2486, 8.2486, 0.0], [8.2486, 10.31075, 2.06215], [10.31075, 8.2486, 2.06215], [10.31075, 10.31075, 0.0], [8.2486, 8.2486, 4.1243], [8.2486, 10.31075, 6.18645], [10.31075, 8.2486, 6.18645], [10.31075, 10.31075, 4.1243], [8.2486, 8.2486, 8.2486], [8.2486, 10.31075, 10.31075], [10.31075, 8.2486, 10.31075], [10.31075, 10.31075, 8.2486]]}}, {"cell": "grain with one Nb", "site": "in place of one Au, 12 neighbours at 2.88 Å and the next at 4.17", "energy_from_the_grain_eV": 0.0, "dft_version": "0.2.0", "k_mesh": [6, 6, 6], "energy_eV": -1413058.3522050045, "stress_GPa": [[-0.0585, -0.0, -0.0], [-0.0, -0.0585, -0.0], [-0.0, -0.0, -0.0585]], "total_site_moment_bohr_magnetons": 0.0, "start_made_by": "relaxation in the learned potential PET-OMat", "start_angstrom": {"symbols": ["Nb", "Au", "Au", "Au", "Au", "Au", "Au", "Au", "Au", "Au", "Au", "Au", "Au", "Au", "Au", "Au", "Au", "Au", "Au", "Au", "Au", "Au", "Au", "Au", "Au", "Au", "Au", "Au", "Au", "Au", "Au", "Au", "Au", "Au", "Au", "Au", "Au", "Au", "Au", "Au", "Au", "Au", "Au", "Au", "Au", "Au", "Au", "Au", "Au", "Au", "Au", "Au", "Au", "Au", "Au", "Au", "Au", "Au", "Au", "Au", "Au", "Au", "Au", "Au", "Au", "Au", "Au", "Au", "Au", "Au", "Au", "Au", "Au", "Au", "Au", "Au", "Au", "Au", "Au", "Au", "Au", "Au", "Au", "Au", "Au", "Au", "Au", "Au", "Au", "Au", "Au", "Au", "Au", "Au", "Au", "Au", "Au", "Au", "Au", "Au", "Au", "Au", "Au", "Au", "Au", "Au", "Au", "Au"], "cell": [[12.3729, 0.0, 0.0], [0.0, 12.3729, 0.0], [0.0, 0.0, 12.3729]], "positions": [[0.001142, 0.002503, 0.005775], [0.001142, 2.036448, 2.03972], [2.035086, 0.002503, 2.03972], [2.035086, 2.036448, 0.005775], [0.001142, 0.002503, 4.177951], [0.001142, 2.081724, 6.192225], [2.080363, 0.002503, 6.192225], [2.06025, 2.061611, 4.125389], [0.001142, 0.002503, 8.206499], [0.001142, 2.036448, 10.344731], [2.035086, 0.002503, 10.344731], [2.06025, 2.061611, 8.259061], [0.001142, 4.174679, 0.005775], [0.001142, 6.188953, 2.084996], [2.06025, 4.122117, 2.064883], [2.080363, 6.188953, 0.005775], [0.001142, 4.123288, 4.12656], [0.001142, 6.188953, 6.192225], [2.066146, 4.128591, 6.192225], [2.066146, 6.188953, 4.131863], [0.001142, 4.123288, 8.257891], [0.001142, 6.188953, 10.299454], [2.06025, 4.122117, 10.319567], [2.066146, 6.188953, 8.252588], [0.001142, 8.203227, 0.005775], [0.001142, 10.341459, 2.03972], [2.06025, 8.255789, 2.064883], [2.035086, 10.341459, 0.005775], [0.001142, 8.254619, 4.12656], [0.001142, 10.296182, 6.192225], [2.066146, 8.249316, 6.192225], [2.06025, 10.316295, 4.125389], [0.001142, 8.254619, 8.257891], [0.001142, 10.341459, 10.344731], [2.06025, 8.255789, 10.319567], [2.06025, 10.316295, 8.259061], [4.173317, 0.002503, 0.005775], [4.120756, 2.061611, 2.064883], [6.187592, 0.002503, 2.084996], [6.187592, 2.081724, 0.005775], [4.121926, 0.002503, 4.12656], [4.127229, 2.067507, 6.192225], [6.187592, 0.002503, 6.192225], [6.187592, 2.067507, 4.131863], [4.121926, 0.002503, 8.257891], [4.120756, 2.061611, 10.319567], [6.187592, 0.002503, 10.299454], [6.187592, 2.067507, 8.252588], [4.121926, 4.123288, 0.005775], [4.127229, 6.188953, 2.070779], [6.187592, 4.128591, 2.070779], [6.187592, 6.188953, 0.005775], [4.122924, 4.124286, 4.127558], [4.127001, 6.188953, 6.192225], [6.187592, 4.128362, 6.192225], [6.187592, 6.188953, 4.131634], [4.122924, 4.124286, 8.256892], [4.127229, 6.188953, 10.313671], [6.187592, 4.128591, 10.313671], [6.187592, 6.188953, 8.252816], [4.121926, 8.254619, 0.005775], [4.120756, 10.316295, 2.064883], [6.187592, 8.249316, 2.070779], [6.187592, 10.296182, 0.005775], [4.122924, 8.25362, 4.127558], [4.127229, 10.310399, 6.192225], [6.187592, 8.249544, 6.192225], [6.187592, 10.310399, 4.131863], [4.122924, 8.25362, 8.256892], [4.120756, 10.316295, 10.319567], [6.187592, 8.249316, 10.313671], [6.187592, 10.310399, 8.252588], [8.201866, 0.002503, 0.005775], [8.254427, 2.061611, 2.064883], [10.340097, 0.002503, 2.03972], [10.340097, 2.036448, 0.005775], [8.253257, 0.002503, 4.12656], [8.247954, 2.067507, 6.192225], [10.29482, 0.002503, 6.192225], [10.314933, 2.061611, 4.125389], [8.253257, 0.002503, 8.257891], [8.254427, 2.061611, 10.319567], [10.340097, 0.002503, 10.344731], [10.314933, 2.061611, 8.259061], [8.253257, 4.123288, 0.005775], [8.247954, 6.188953, 2.070779], [10.314933, 4.122117, 2.064883], [10.29482, 6.188953, 0.005775], [8.252259, 4.124286, 4.127558], [8.248182, 6.188953, 6.192225], [10.309037, 4.128591, 6.192225], [10.309037, 6.188953, 4.131863], [8.252259, 4.124286, 8.256892], [8.247954, 6.188953, 10.313671], [10.314933, 4.122117, 10.319567], [10.309037, 6.188953, 8.252588], [8.253257, 8.254619, 0.005775], [8.254427, 10.316295, 2.064883], [10.314933, 8.255789, 2.064883], [10.340097, 10.341459, 0.005775], [8.252259, 8.25362, 4.127558], [8.247954, 10.310399, 6.192225], [10.309037, 8.249316, 6.192225], [10.314933, 10.316295, 4.125389], [8.252259, 8.25362, 8.256892], [8.254427, 10.316295, 10.319567], [10.314933, 8.255789, 10.319567], [10.314933, 10.316295, 8.259061]]}, "relaxed_by_dft_angstrom": {"symbols": ["Nb", "Au", "Au", "Au", "Au", "Au", "Au", "Au", "Au", "Au", "Au", "Au", "Au", "Au", "Au", "Au", "Au", "Au", "Au", "Au", "Au", "Au", "Au", "Au", "Au", "Au", "Au", "Au", "Au", "Au", "Au", "Au", "Au", "Au", "Au", "Au", "Au", "Au", "Au", "Au", "Au", "Au", "Au", "Au", "Au", "Au", "Au", "Au", "Au", "Au", "Au", "Au", "Au", "Au", "Au", "Au", "Au", "Au", "Au", "Au", "Au", "Au", "Au", "Au", "Au", "Au", "Au", "Au", "Au", "Au", "Au", "Au", "Au", "Au", "Au", "Au", "Au", "Au", "Au", "Au", "Au", "Au", "Au", "Au", "Au", "Au", "Au", "Au", "Au", "Au", "Au", "Au", "Au", "Au", "Au", "Au", "Au", "Au", "Au", "Au", "Au", "Au", "Au", "Au", "Au", "Au", "Au", "Au"], "cell": [[12.3729, 0.0, 0.0], [0.0, 12.3729, 0.0], [0.0, 0.0, 12.3729]], "positions": [[0.001142, 0.002503, 0.005775], [0.001142, 2.036448, 2.03972], [2.035086, 0.002503, 2.03972], [2.035086, 2.036448, 0.005775], [0.001142, 0.002503, 4.177951], [0.001142, 2.081724, 6.192225], [2.080363, 0.002503, 6.192225], [2.06025, 2.061611, 4.125389], [0.001142, 0.002503, 8.206499], [0.001142, 2.036448, 10.344731], [2.035086, 0.002503, 10.344731], [2.06025, 2.061611, 8.259061], [0.001142, 4.174679, 0.005775], [0.001142, 6.188953, 2.084996], [2.06025, 4.122117, 2.064883], [2.080363, 6.188953, 0.005775], [0.001142, 4.123288, 4.12656], [0.001142, 6.188953, 6.192225], [2.066146, 4.128591, 6.192225], [2.066146, 6.188953, 4.131863], [0.001142, 4.123288, 8.257891], [0.001142, 6.188953, 10.299454], [2.06025, 4.122117, 10.319567], [2.066146, 6.188953, 8.252588], [0.001142, 8.203227, 0.005775], [0.001142, 10.341459, 2.03972], [2.06025, 8.255789, 2.064883], [2.035086, 10.341459, 0.005775], [0.001142, 8.254619, 4.12656], [0.001142, 10.296182, 6.192225], [2.066146, 8.249316, 6.192225], [2.06025, 10.316295, 4.125389], [0.001142, 8.254619, 8.257891], [0.001142, 10.341459, 10.344731], [2.06025, 8.255789, 10.319567], [2.06025, 10.316295, 8.259061], [4.173318, 0.002503, 0.005775], [4.120756, 2.061611, 2.064883], [6.187592, 0.002503, 2.084996], [6.187592, 2.081724, 0.005775], [4.121926, 0.002503, 4.12656], [4.127229, 2.067507, 6.192225], [6.187592, 0.002503, 6.192225], [6.187592, 2.067507, 4.131863], [4.121926, 0.002503, 8.257891], [4.120756, 2.061611, 10.319567], [6.187592, 0.002503, 10.299454], [6.187592, 2.067507, 8.252588], [4.121926, 4.123288, 0.005775], [4.127229, 6.188953, 2.070779], [6.187592, 4.128591, 2.070779], [6.187592, 6.188953, 0.005775], [4.122925, 4.124286, 4.127558], [4.127001, 6.188953, 6.192225], [6.187592, 4.128362, 6.192225], [6.187592, 6.188953, 4.131634], [4.122925, 4.124286, 8.256892], [4.127229, 6.188953, 10.313671], [6.187592, 4.128591, 10.313671], [6.187592, 6.188953, 8.252816], [4.121926, 8.254619, 0.005775], [4.120756, 10.316295, 2.064883], [6.187592, 8.249316, 2.070779], [6.187592, 10.296182, 0.005775], [4.122925, 8.25362, 4.127558], [4.127229, 10.310399, 6.192225], [6.187592, 8.249544, 6.192225], [6.187592, 10.310399, 4.131863], [4.122925, 8.25362, 8.256892], [4.120756, 10.316295, 10.319567], [6.187592, 8.249316, 10.313671], [6.187592, 10.310399, 8.252588], [8.201866, 0.002503, 0.005775], [8.254428, 2.061611, 2.064883], [10.340097, 0.002503, 2.03972], [10.340097, 2.036448, 0.005775], [8.253257, 0.002503, 4.12656], [8.247954, 2.067507, 6.192225], [10.29482, 0.002503, 6.192225], [10.314934, 2.061611, 4.125389], [8.253257, 0.002503, 8.257891], [8.254428, 2.061611, 10.319567], [10.340097, 0.002503, 10.344731], [10.314934, 2.061611, 8.259061], [8.253257, 4.123288, 0.005775], [8.247954, 6.188953, 2.070779], [10.314934, 4.122117, 2.064883], [10.29482, 6.188953, 0.005775], [8.252259, 4.124286, 4.127558], [8.248182, 6.188953, 6.192225], [10.309037, 4.128591, 6.192225], [10.309037, 6.188953, 4.131863], [8.252259, 4.124286, 8.256892], [8.247954, 6.188953, 10.313671], [10.314934, 4.122117, 10.319567], [10.309037, 6.188953, 8.252588], [8.253257, 8.254619, 0.005775], [8.254428, 10.316295, 2.064883], [10.314934, 8.255789, 2.064883], [10.340097, 10.341459, 0.005775], [8.252259, 8.25362, 4.127558], [8.247954, 10.310399, 6.192225], [10.309037, 8.249316, 6.192225], [10.314934, 10.316295, 4.125389], [8.252259, 8.25362, 8.256892], [8.254428, 10.316295, 10.319567], [10.314934, 8.255789, 10.319567], [10.314934, 10.316295, 8.259061]]}}, {"cell": "close-packed stack, pure, with no fault", "dft_version": "0.2.0", "k_mesh": [15, 15, 5], "energy_eV": -315924.10330173257, "stress_GPa": [[-0.015, 0.0, -0.0], [0.0, -0.015, -0.0], [-0.0, -0.0, -0.097]], "total_site_moment_bohr_magnetons": 0.0, "start_made_by": "the ideal lattice", "start_angstrom": {"symbols": ["Au", "Au", "Au", "Au", "Au", "Au", "Au", "Au", "Au", "Au", "Au", "Au", "Au", "Au", "Au", "Au", "Au", "Au", "Au", "Au", "Au", "Au", "Au", "Au"], "cell": [[5.832217, -0.0, -0.0], [2.916108, 5.050848, -0.0], [0.0, -0.0, 14.285955]], "positions": [[0.0, 0.0, 0.0], [1.458054, 2.525424, -0.0], [2.916108, -0.0, -0.0], [4.374163, 2.525424, -0.0], [1.458054, 0.841808, 2.380993], [2.916108, 3.367232, 2.380993], [4.374163, 0.841808, 2.380993], [5.832217, 3.367232, 2.380993], [2.916108, 1.683616, 4.761985], [4.374163, 4.20904, 4.761985], [5.832217, 1.683616, 4.761985], [7.290271, 4.20904, 4.761985], [4.374163, 2.525424, 7.142978], [2.916108, -0.0, 7.142978], [1.458054, 2.525424, 7.142978], [-0.0, -0.0, 7.142978], [5.832217, 3.367232, 9.52397], [4.374163, 0.841808, 9.52397], [2.916108, 3.367232, 9.52397], [1.458054, 0.841808, 9.52397], [7.290271, 4.20904, 11.904963], [5.832217, 1.683616, 11.904963], [4.374163, 4.20904, 11.904963], [2.916108, 1.683616, 11.904963]]}, "relaxed_by_dft_angstrom": {"symbols": ["Au", "Au", "Au", "Au", "Au", "Au", "Au", "Au", "Au", "Au", "Au", "Au", "Au", "Au", "Au", "Au", "Au", "Au", "Au", "Au", "Au", "Au", "Au", "Au"], "cell": [[5.832217, 0.0, 0.0], [2.916108, 5.050848, 0.0], [0.0, 0.0, 14.285955]], "positions": [[0.0, 0.0, 0.0], [1.458054, 2.525424, 0.0], [2.916109, 0.0, 0.0], [4.374163, 2.525424, 0.0], [1.458054, 0.841808, 2.380993], [2.916108, 3.367232, 2.380993], [4.374163, 0.841808, 2.380993], [5.832217, 3.367232, 2.380993], [2.916108, 1.683616, 4.761985], [4.374162, 4.20904, 4.761985], [5.832217, 1.683616, 4.761985], [7.290271, 4.20904, 4.761985], [4.374163, 2.525424, 7.142978], [2.916109, 0.0, 7.142978], [1.458054, 2.525424, 7.142978], [0.0, 0.0, 7.142978], [5.832217, 3.367232, 9.52397], [4.374163, 0.841808, 9.52397], [2.916108, 3.367232, 9.52397], [1.458054, 0.841808, 9.52397], [7.290271, 4.20904, 11.904963], [5.832217, 1.683616, 11.904963], [4.374162, 4.20904, 11.904963], [2.916108, 1.683616, 11.904963]]}}, {"cell": "close-packed stack, pure, with a fault", "dft_version": "0.2.0", "k_mesh": [15, 15, 5], "energy_eV": -315924.04367956345, "stress_GPa": [[0.1428, 0.0055, 0.0061], [0.0055, 0.1492, -0.0035], [0.0061, -0.0035, -0.6227]], "total_site_moment_bohr_magnetons": 0.0, "start_made_by": "the ideal lattice", "start_angstrom": {"symbols": ["Au", "Au", "Au", "Au", "Au", "Au", "Au", "Au", "Au", "Au", "Au", "Au", "Au", "Au", "Au", "Au", "Au", "Au", "Au", "Au", "Au", "Au", "Au", "Au"], "cell": [[5.832217, -0.0, -0.0], [2.916108, 5.050848, -0.0], [-1.458054, 0.841808, 14.285955]], "positions": [[0.0, 0.0, 0.0], [1.458054, 2.525424, -0.0], [2.916108, -0.0, -0.0], [4.374163, 2.525424, -0.0], [1.458054, 0.841808, 2.380993], [2.916108, 3.367232, 2.380993], [4.374163, 0.841808, 2.380993], [5.832217, 3.367232, 2.380993], [2.916108, 1.683616, 4.761985], [4.374163, 4.20904, 4.761985], [5.832217, 1.683616, 4.761985], [7.290271, 4.20904, 4.761985], [4.374163, 2.525424, 7.142978], [5.832217, 5.050848, 7.142978], [1.458054, 2.525424, 7.142978], [2.916108, 5.050848, 7.142978], [5.832217, 3.367232, 9.52397], [4.374163, 0.841808, 9.52397], [2.916108, 3.367232, 9.52397], [1.458054, 0.841808, 9.52397], [1.458054, 4.20904, 11.904963], [0.0, 1.683616, 11.904963], [4.374163, 4.20904, 11.904963], [2.916108, 1.683616, 11.904963]]}, "relaxed_by_dft_angstrom": {"symbols": ["Au", "Au", "Au", "Au", "Au", "Au", "Au", "Au", "Au", "Au", "Au", "Au", "Au", "Au", "Au", "Au", "Au", "Au", "Au", "Au", "Au", "Au", "Au", "Au"], "cell": [[5.832217, 0.0, 0.0], [2.916108, 5.050848, 0.0], [-1.458054, 0.841808, 14.285955]], "positions": [[-7.6e-05, 4.4e-05, 0.008715], [1.457978, 2.525468, 0.008715], [2.916033, 4.4e-05, 0.008715], [4.374087, 2.525468, 0.008715], [1.45807, 0.841799, 2.394103], [2.916124, 3.367223, 2.394103], [4.374178, 0.841799, 2.394103], [5.832232, 3.367223, 2.394103], [2.916099, 1.683621, 4.766628], [4.374153, 4.209045, 4.766628], [5.832208, 1.683621, 4.766628], [7.290262, 4.209045, 4.766628], [4.374172, 2.525419, 7.138335], [5.832226, 5.050843, 7.138335], [1.458063, 2.525419, 7.138335], [2.916117, 5.050843, 7.138335], [5.832201, 3.367241, 9.51086], [4.374147, 0.841817, 9.51086], [2.916093, 3.367241, 9.51086], [1.458039, 0.841817, 9.51086], [1.45813, 4.208996, 11.896248], [7.6e-05, 1.683572, 11.896248], [4.374238, 4.208996, 11.896248], [2.916184, 1.683572, 11.896248]]}}, {"cell": "close-packed stack, one Nb, with no fault", "dft_version": "0.2.0", "k_mesh": [11, 11, 4], "energy_eV": -307323.60904640914, "stress_GPa": [[-0.4518, -0.0, 0.0], [-0.0, -0.4518, -0.0], [0.0, -0.0, -0.1819]], "total_site_moment_bohr_magnetons": 1.77, "start_made_by": "the ideal lattice", "start_angstrom": {"symbols": ["Nb", "Au", "Au", "Au", "Au", "Au", "Au", "Au", "Au", "Au", "Au", "Au", "Au", "Au", "Au", "Au", "Au", "Au", "Au", "Au", "Au", "Au", "Au", "Au"], "cell": [[5.835045, 0.0, 0.0], [2.917523, 5.053297, 0.0], [0.0, 0.0, 14.292883]], "positions": [[0.0, 0.0, 0.0], [1.458761, 2.526649, 0.0], [2.917523, 0.0, 0.0], [4.376284, 2.526649, 0.0], [1.458761, 0.842216, 2.382147], [2.917523, 3.368865, 2.382147], [4.376284, 0.842216, 2.382147], [5.835045, 3.368865, 2.382147], [2.917523, 1.684432, 4.764294], [4.376284, 4.211081, 4.764294], [5.835045, 1.684432, 4.764294], [7.293806, 4.211081, 4.764294], [4.376284, 2.526649, 7.146442], [2.917523, 0.0, 7.146442], [1.458761, 2.526649, 7.146442], [-0.0, 0.0, 7.146442], [5.835045, 3.368865, 9.528589], [4.376284, 0.842216, 9.528589], [2.917523, 3.368865, 9.528589], [1.458761, 0.842216, 9.528589], [7.293806, 4.211081, 11.910736], [5.835045, 1.684432, 11.910736], [4.376284, 4.211081, 11.910736], [2.917523, 1.684432, 11.910736]]}, "relaxed_by_dft_angstrom": {"symbols": ["Nb", "Au", "Au", "Au", "Au", "Au", "Au", "Au", "Au", "Au", "Au", "Au", "Au", "Au", "Au", "Au", "Au", "Au", "Au", "Au", "Au", "Au", "Au", "Au"], "cell": [[5.835045, 0.0, 0.0], [2.917523, 5.053297, 0.0], [0.0, 0.0, 14.292883]], "positions": [[-0.0, 0.0, 0.0], [1.458761, 2.526649, 0.0], [2.917522, 0.0, 0.0], [4.376284, 2.526649, 0.0], [1.44521, 0.834392, 2.351357], [2.917523, 3.384512, 2.351357], [4.389835, 0.834392, 2.351357], [5.835045, 3.368865, 2.42187], [2.917523, 1.684432, 4.748151], [4.373278, 4.212816, 4.769975], [5.835045, 1.680962, 4.769975], [7.296812, 4.212816, 4.769975], [4.376284, 2.526649, 7.146442], [2.917522, 0.0, 7.146442], [1.458761, 2.526649, 7.146442], [-0.0, 0.0, 7.146442], [5.835045, 3.368865, 9.544732], [4.379289, 0.840481, 9.522908], [2.917523, 3.372335, 9.522908], [1.455756, 0.840481, 9.522908], [7.307358, 4.218905, 11.941526], [5.835045, 1.668785, 11.941526], [4.362733, 4.218905, 11.941526], [2.917523, 1.684432, 11.871013]]}}, {"cell": "close-packed stack, one Nb in layer 1 from a fault", "dft_version": "0.2.0", "k_mesh": [11, 11, 4], "energy_eV": -307323.5508158835, "stress_GPa": [[-0.3832, 0.0149, -0.1144], [0.0149, -0.366, 0.0661], [-0.1144, 0.0661, -0.3044]], "total_site_moment_bohr_magnetons": 1.59, "start_made_by": "the ideal lattice", "start_angstrom": {"symbols": ["Nb", "Au", "Au", "Au", "Au", "Au", "Au", "Au", "Au", "Au", "Au", "Au", "Au", "Au", "Au", "Au", "Au", "Au", "Au", "Au", "Au", "Au", "Au", "Au"], "cell": [[5.835045, 0.0, 0.0], [2.917523, 5.053297, 0.0], [-1.458761, 0.842216, 14.292883]], "positions": [[0.0, 0.0, 0.0], [1.458761, 2.526649, 0.0], [2.917523, 0.0, 0.0], [4.376284, 2.526649, 0.0], [1.458761, 0.842216, 2.382147], [2.917523, 3.368865, 2.382147], [4.376284, 0.842216, 2.382147], [5.835045, 3.368865, 2.382147], [2.917523, 1.684432, 4.764294], [4.376284, 4.211081, 4.764294], [5.835045, 1.684432, 4.764294], [7.293806, 4.211081, 4.764294], [4.376284, 2.526649, 7.146442], [5.835045, 5.053297, 7.146442], [1.458761, 2.526649, 7.146442], [2.917523, 5.053297, 7.146442], [5.835045, 3.368865, 9.528589], [4.376284, 0.842216, 9.528589], [2.917523, 3.368865, 9.528589], [1.458761, 0.842216, 9.528589], [1.458761, 4.211081, 11.910736], [0.0, 1.684432, 11.910736], [4.376284, 4.211081, 11.910736], [2.917523, 1.684432, 11.910736]]}, "relaxed_by_dft_angstrom": {"symbols": ["Nb", "Au", "Au", "Au", "Au", "Au", "Au", "Au", "Au", "Au", "Au", "Au", "Au", "Au", "Au", "Au", "Au", "Au", "Au", "Au", "Au", "Au", "Au", "Au"], "cell": [[5.835045, 0.0, 0.0], [2.917523, 5.053297, 0.0], [-1.458761, 0.842216, 14.292883]], "positions": [[-0.004662, 0.002692, 0.002086], [1.459649, 2.526136, 0.006668], [2.914416, 0.004074, 0.009479], [4.371203, 2.527302, 0.009479], [1.442408, 0.834869, 2.361357], [2.915709, 3.386701, 2.361357], [4.390383, 0.834076, 2.363166], [5.830882, 3.371269, 2.415153], [2.915691, 1.68549, 4.754198], [4.374731, 4.211978, 4.777574], [5.836051, 1.683469, 4.765061], [7.295144, 4.210692, 4.765061], [4.378767, 2.523782, 7.143577], [5.838769, 5.05258, 7.143577], [1.458471, 2.526816, 7.141022], [2.915486, 5.054473, 7.143276], [5.843165, 3.364177, 9.527175], [4.377905, 0.84128, 9.524378], [2.913728, 3.362788, 9.515408], [1.462127, 0.848541, 9.515408], [1.463493, 4.229237, 11.934811], [-0.013358, 1.671257, 11.934811], [4.37994, 4.20897, 11.878841], [2.930536, 1.676919, 11.935909]]}}, {"cell": "close-packed stack, one Nb in layer 2 from a fault", "dft_version": "0.2.0", "k_mesh": [11, 11, 4], "energy_eV": -307323.5462680457, "stress_GPa": [[-0.3898, 0.0195, -0.0878], [0.0195, -0.3673, 0.0507], [-0.0878, 0.0507, -0.3799]], "total_site_moment_bohr_magnetons": 1.61, "start_made_by": "the ideal lattice", "start_angstrom": {"symbols": ["Au", "Au", "Au", "Au", "Nb", "Au", "Au", "Au", "Au", "Au", "Au", "Au", "Au", "Au", "Au", "Au", "Au", "Au", "Au", "Au", "Au", "Au", "Au", "Au"], "cell": [[5.835045, 0.0, 0.0], [2.917523, 5.053297, 0.0], [-1.458761, 0.842216, 14.292883]], "positions": [[0.0, 0.0, 0.0], [1.458761, 2.526649, 0.0], [2.917523, 0.0, 0.0], [4.376284, 2.526649, 0.0], [1.458761, 0.842216, 2.382147], [2.917523, 3.368865, 2.382147], [4.376284, 0.842216, 2.382147], [5.835045, 3.368865, 2.382147], [2.917523, 1.684432, 4.764294], [4.376284, 4.211081, 4.764294], [5.835045, 1.684432, 4.764294], [7.293806, 4.211081, 4.764294], [4.376284, 2.526649, 7.146442], [5.835045, 5.053297, 7.146442], [1.458761, 2.526649, 7.146442], [2.917523, 5.053297, 7.146442], [5.835045, 3.368865, 9.528589], [4.376284, 0.842216, 9.528589], [2.917523, 3.368865, 9.528589], [1.458761, 0.842216, 9.528589], [1.458761, 4.211081, 11.910736], [0.0, 1.684432, 11.910736], [4.376284, 4.211081, 11.910736], [2.917523, 1.684432, 11.910736]]}, "relaxed_by_dft_angstrom": {"symbols": ["Au", "Au", "Au", "Au", "Nb", "Au", "Au", "Au", "Au", "Au", "Au", "Au", "Au", "Au", "Au", "Au", "Au", "Au", "Au", "Au", "Au", "Au", "Au", "Au"], "cell": [[5.835045, 0.0, 0.0], [2.917523, 5.053297, 0.0], [-1.458761, 0.842216, 14.292883]], "positions": [[0.009158, 0.010395, 0.041308], [1.454338, 2.51352, 0.041308], [2.896232, 0.012292, 0.038034], [4.37701, 2.526229, -0.036101], [1.456511, 0.843515, 2.390403], [2.916116, 3.369677, 2.391931], [4.373979, 0.843727, 2.392835], [5.832585, 3.370105, 2.392835], [2.904968, 1.676001, 4.736175], [4.377308, 4.226169, 4.736175], [5.850309, 1.67562, 4.738958], [7.289418, 4.213614, 4.804857], [4.376753, 2.526377, 7.129171], [5.83456, 5.053577, 7.158901], [1.464588, 2.52251, 7.141744], [2.92402, 5.05032, 7.141744], [5.838297, 3.361964, 9.51355], [4.383885, 0.842851, 9.51355], [2.91802, 3.368578, 9.526871], [1.456328, 0.843621, 9.516322], [1.452261, 4.214834, 11.908318], [0.000836, 1.68395, 11.909513], [4.383557, 4.212886, 11.900217], [2.919595, 1.677231, 11.900217]]}}, {"cell": "close-packed stack, one Nb in layer 3 from a fault", "dft_version": "0.2.0", "k_mesh": [11, 11, 4], "energy_eV": -307323.55879539467, "stress_GPa": [[-0.3716, 0.0129, -0.0926], [0.0129, -0.3567, 0.0535], [-0.0926, 0.0535, -0.3687]], "total_site_moment_bohr_magnetons": 1.6, "start_made_by": "the ideal lattice", "start_angstrom": {"symbols": ["Au", "Au", "Au", "Au", "Au", "Au", "Au", "Au", "Nb", "Au", "Au", "Au", "Au", "Au", "Au", "Au", "Au", "Au", "Au", "Au", "Au", "Au", "Au", "Au"], "cell": [[5.835045, 0.0, 0.0], [2.917523, 5.053297, 0.0], [-1.458761, 0.842216, 14.292883]], "positions": [[0.0, 0.0, 0.0], [1.458761, 2.526649, 0.0], [2.917523, 0.0, 0.0], [4.376284, 2.526649, 0.0], [1.458761, 0.842216, 2.382147], [2.917523, 3.368865, 2.382147], [4.376284, 0.842216, 2.382147], [5.835045, 3.368865, 2.382147], [2.917523, 1.684432, 4.764294], [4.376284, 4.211081, 4.764294], [5.835045, 1.684432, 4.764294], [7.293806, 4.211081, 4.764294], [4.376284, 2.526649, 7.146442], [5.835045, 5.053297, 7.146442], [1.458761, 2.526649, 7.146442], [2.917523, 5.053297, 7.146442], [5.835045, 3.368865, 9.528589], [4.376284, 0.842216, 9.528589], [2.917523, 3.368865, 9.528589], [1.458761, 0.842216, 9.528589], [1.458761, 4.211081, 11.910736], [0.0, 1.684432, 11.910736], [4.376284, 4.211081, 11.910736], [2.917523, 1.684432, 11.910736]]}, "relaxed_by_dft_angstrom": {"symbols": ["Au", "Au", "Au", "Au", "Au", "Au", "Au", "Au", "Nb", "Au", "Au", "Au", "Au", "Au", "Au", "Au", "Au", "Au", "Au", "Au", "Au", "Au", "Au", "Au"], "cell": [[5.835045, 0.0, 0.0], [2.917523, 5.053297, 0.0], [-1.458761, 0.842216, 14.292883]], "positions": [[-0.002022, 0.001167, 0.024385], [1.460199, 2.525818, -0.006155], [2.914461, 0.004537, 0.00739], [4.370824, 2.527031, 0.00739], [1.469261, 0.85104, 2.42455], [2.915131, 3.355359, 2.42455], [4.359977, 0.851631, 2.422715], [5.837431, 3.367487, 2.354062], [2.917234, 1.684599, 4.76649], [4.376148, 4.21116, 4.768223], [5.834802, 1.684876, 4.767848], [7.2933, 4.21107, 4.767848], [4.365209, 2.517303, 7.111822], [5.837602, 5.067561, 7.111822], [1.474962, 2.517295, 7.113598], [2.913494, 5.055623, 7.18028], [5.836159, 3.368222, 9.502001], [4.375023, 0.842944, 9.53687], [2.921241, 3.363941, 9.515498], [1.464884, 0.841458, 9.515498], [1.460728, 4.20753, 11.902865], [0.004059, 1.684505, 11.902865], [4.375715, 4.211409, 11.897526], [2.91481, 1.685999, 11.908892]]}}], "run_times": ["r²SCAN equation of state in the DFT code (1 atoms): 14 s on 16 vCPUs (Intel Xeon).", "vibrations with the learned potential PET-OMat (108 atoms): 68 s on 16 vCPUs (Intel Xeon).", "search for sites, and vibrations, with the learned potential PET-OMat (108 atoms): 118 s on 16 vCPUs (AMD EPYC).", "r²SCAN relaxation, 3 runs (24 to 108 atoms): 36 to 325 s each on 16 vCPUs (AMD EPYC, Intel Xeon).", "r²SCAN relaxation, 5 runs (24 to 108 atoms): 57 to 434 s each on 60 vCPUs (AMD EPYC).", "search for states of lower symmetry with the learned potential PET-OMat (24 atoms): 23 s on 16 vCPUs (AMD EPYC)."]}